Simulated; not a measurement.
{"step": "AlCl3* → AlCl2* + Cl*", "covered_by": "F*, 14 in the cell, or 13.0 a nm²", "face": "RuAl(100)", "about": "Part of a network of reactions for the thermal atomic layer deposition of RuAl on itself. The slab was cut from the crystal at rev-vdW-DF2's lattice (a = 2.993 Å), and is 8.8 Å thick, with its lowest 57% of atoms held and Al outermost. In rev-vdW-DF2 it had the lowest surface energy of 8 endings of 5 low-index faces that aren't polar, each in its smallest cell, at chemical potentials midway between those of the film's equilibria with its two neighbouring solids. In rev-vdW-DF2's tests of this slab with Cl, CO and an adatom, a finer k-mesh than the energies' moved an energy of adsorption by up to 0.02 eV (0.9%), a wider cell (where the site was the same) by 0.02 eV (0.9%), and more held layers by 0.02 eV (1.2%), where the percentages are of those energies' mean size.", "method": "Plane-wave PAW DFT in our DFT code. rev-vdW-DF2 made the structures and vibrations, from starts that learned potentials proposed, and r²SCAN+rVV10, optB88-vdW and RPBE are single points on those structures. optB88-vdW is close kin to rev-vdW-DF2, so their agreement shows little. RPBE has no dispersion, so it binds large fragments too weakly, to the slab and to each other. A star marks what is adsorbed. Energies are electronic, with no zero-point energy unless they say so. PET-MAD ran with D3 dispersion. The slab is Al48Ru36, with its lowest 48 atoms held, in a cell of 1.07 nm² by 27.5 Å, with a dipole correction. Its k-mesh is 2×2 shifted for structures and 3×3 for energies, which are extrapolated from a Gaussian smearing of 0.2 eV. Each energy had a search for lower electronic states. rev-vdW-DF2's also tested for a magnet, and the other methods have spin only where it found one. In a bond or a structure the slab's atoms are marked (s) and the layer's (l), and z is from the slab's highest atom under the layer alone. Atoms count as bonded within 1.22 times the sum of their covalent radii plus 0.1 Å, and hollows of different stacking aren't told apart. Wavenumbers are with the slab held still, so by the reduced mass the stretch of a bond to one of its atoms is too low, by up to about half where that atom is much the lighter. The layer is held still too, so the stretch of a heavy atom's bond to one of its light atoms can be several times too low. The layer's copies are spectators, and whatever the equation names is added to them. Every structure has that same count, which stay whole on the slab but are arranged anew, and its energy is taken against the layer alone, as its own search arranged it, which needn't be the lowest way. What is added can squeeze the spectators into the rest of a small cell, which can cost more than on a wide face at this coverage. Only a metal atom that is added, bare or in a complex, may bond to spectators, and not if one of its ligands is their like. Any other bond to one counts as another species, and so as another step. Whether such a layer would form, or last at a process's temperature, isn't tested here. Each reactant and product is at its lowest found, in a cell of its own with the whole layer. But AlCl3* was sought by landing the free molecule, so a lower form may lie behind a barrier. A path may pass through such a form, and the values still count from the given one.", "the_layer_alone_in_rev-vdW-DF2": {"copies_by_their_bonds": {"F to 2 Al": 10, "F to 1 Al": 4}, "it_rebuilds_the_face": "It moves atoms of the slab by up to about 1.0 Å."}, "search": "The learned potential PET-MAD began 18 scans and 40 guesses with the bonds half made, tried tops in 80 further arrangements of the spectators, and refined the lowest. DFT tried 1 of its lowest paths, and a lower one may exist. Moves between sites, of the spectators too, are taken to be faster than the step.", "known_errors": ["Against 15 barriers of small molecules on Ru, Rh, Ir and NiAl, derived from measurements (three are those of functionals that match molecular beams, one of them RPBE), the mean absolute error was 0.41 eV (46% of the mean size) in rev-vdW-DF2, 0.50 (55%) in r²SCAN+rVV10, 0.35 (39%) in optB88-vdW and 0.16 (18%) in RPBE. On average rev-vdW-DF2 put the 7 from the gas 0.56 eV (77%) too low, the 5 splittings on the surface 0.29 eV (31%) too low and the 3 recombinations 0.28 eV (22%) too high. In rev-vdW-DF2, 29 differences between them of over 0.2 eV (0.87 on average) were 58% off, and 86% had the right sign. So rev-vdW-DF2 missed our pass mark (0.2 eV and 25%, with differences under 50% off and 85% right in sign). RPBE met it. Trends between faces are barely tested. No measured case had a halogen, a precursor or a large ligand, or was on Mo or a silicide.", "In all 26 whole reactions that were checked against tabulated enthalpies (of metal halides, carbonyls and RuO₄), all four methods put the way from the gaseous precursor to the film too far uphill, by a mean 1.6 to 1.9 eV a molecule (47% to 57% of the mean size). Their spread doesn't show this error, and how it's shared among the steps is unknown.", "That check is of clean faces. Among spectators only two values were checked, water's binding among O on Ru and CO's barrier to burning among O on Rh (with 0.44 of a layer, against the measured 0.5), and the mean absolute error was 0.18 eV (20% of the mean size) in rev-vdW-DF2, 0.33 (37%) in r²SCAN+rVV10, 0.18 (21%) in optB88-vdW and 0.27 (30%) in RPBE. These are too few for a pass.", "A lower arrangement may exist. A fragment that is no step's reactant has seldom had such a start.", "Of 161 random states and tops on covered faces, a search twice as long from another seed found one lower by over 0.1 eV for 29 (18%), by 1.12 eV at most, and only a higher one for 25. It found one for 1 of the 2 that had none.", "In 14 random cases with no spin in the narrower cells, VASP's r²SCAN+rVV10 gave the saddles' heights over their two ends within 0.008 eV of this program's on average (1.0% of their mean size), and 0.04 eV at worst."], "outcome": "The top is a saddle that was converged on DFT's forces, with a negative curvature along its mode. DFT relaxations from its two sides gave the structures before and after it. Those could stop at 0.05 eV/Å, so either may be a shelf and no true minimum.", "top_above_the_reactants_eV": {"covered": {"rev-vdW-DF2": 0.37, "r²SCAN+rVV10": 0.22, "optB88-vdW": 0.38, "RPBE": 0.62, "range": "0.40 eV, 101% of their mean size (0.16 eV without RPBE)"}, "clean": {"rev-vdW-DF2": 0.57, "r²SCAN+rVV10": 0.69, "optB88-vdW": 0.54, "RPBE": 0.51}}, "top_above_the_free_molecule_eV": {"covered": {"rev-vdW-DF2": -1.11, "r²SCAN+rVV10": -1.54, "optB88-vdW": -1.24, "RPBE": 0.39, "range": "1.93 eV, 180% of their mean size (0.43 eV without RPBE)", "signs": "differ, but only by RPBE's"}, "clean": {"rev-vdW-DF2": -1.98, "r²SCAN+rVV10": -1.97, "optB88-vdW": -2.03, "RPBE": -1.16}}, "rise_of_the_top_from_the_clean_face_eV": {"rev-vdW-DF2": 0.86, "r²SCAN+rVV10": 0.43, "optB88-vdW": 0.79, "RPBE": 1.55, "range": "1.12 eV, 123% of their mean size (0.43 eV without RPBE)", "signs": "agree"}, "rates": {"about": "By transition-state theory, at kT/h over the highest in free energy of the top and the two sides, with no tunnelling, diffusion or count of equivalent paths. Where two fragments meet, a constant is per site, and is to be multiplied by both coverages. The adsorbate's atoms vibrate harmonically on a rigid slab, with imaginary modes and those under 50 cm⁻¹ raised to that, which understates the entropy of what is loosely bound. They leave out the layer's own vibrations and the entropy of its arrangements. The products apart have no energy here, so no rise to them is counted.", "°C": [200, 300, 400], "forward": {"rev-vdW-DF2_zero_point_change_to_the_top_eV": 0.0, "rev-vdW-DF2_prefactor_over_the_top_at_300_°C_per_s": "6.6e+11", "log10_rate_constant_per_s": {"rev-vdW-DF2": [7.9, 8.6, 9.1], "r²SCAN+rVV10": [9.5, 9.9, 10.2], "optB88-vdW": [7.8, 8.5, 9.0], "RPBE": [5.2, 6.4, 7.2], "range": [4.3, 3.5, 3.0], "range_without_RPBE": [1.7, 1.4, 1.2]}}, "from_the_gas": {"about": "Of an ideal gas that is trapped at every collision, and then either leaves or takes this step, on 15 sites a nm². It assumes a free way to where the path begins, which may be a ready hole in the layer, so the real chance may be orders of magnitude lower.", "collisions_per_site_and_s_at_10_Pa": [7000.0, 6400.0, 5900.0], "log10_chance_per_collision_if_the_way_in_is_free": {"rev-vdW-DF2": [0.0, 0.0, 0.0], "r²SCAN+rVV10": [0.0, 0.0, 0.0], "optB88-vdW": [0.0, 0.0, 0.0], "RPBE": [-10.0, -9.1, -8.4], "range": [10.0, 9.1, 8.4], "range_without_RPBE": [0.0, 0.0, 0.0]}}}, "in_rev-vdW-DF2": {"apart": {"AlCl3*": "Cl to 1 Al; Al to a spectator's F"}, "along_the_path": {"before": {"eV_against_the_top_on_the_structures_mesh": -0.01, "parting_Al1–Cl2_Å": 2.54, "bonded": "Cl to 1 Al; Al to a spectator's F (×2)"}, "top": {"eV_against_the_top_on_the_structures_mesh": 0.0, "parting_Al1–Cl2_Å": 2.8, "bonded": "Cl to 1 Al; Al to a spectator's F (×2)"}, "after": {"eV_against_the_top_on_the_structures_mesh": -0.15, "parting_Al1–Cl2_Å": 3.72, "bonded": "Cl to 1 Al; Al to a spectator's F (×2)"}}, "at_the_top": {"bonds_to_the_slab_Å": {"Cl2–Al(s)": [2.19]}, "own_bonds_Å": {"Al1–Cl2": 2.8, "Al1–Cl3": 2.13, "Al1–Cl4": 2.09}, "bader_charge_e": 0.13, "bader_charges_e": {"Al1": 2.46, "Cl2": -0.78, "Cl3": -0.77, "Cl4": -0.78}, "work_function_eV": {"the_layer_alone": 6.66, "with_it": 6.66}, "wavenumbers_cm-1": "19 59 78 116 122 137 177 241 259 312 492 573", "to_the_nearest_spectators_Å": ["Al1–F(l) 1.83", "Al1–F(l) 1.86", "Cl2–F(l) 3.01"], "structure_Å": "Al1 0.00 0.00 2.19; Cl2 2.39 1.27 1.45; Cl3 -0.49 2.00 2.72; Cl4 0.09 -1.34 3.79; Al(s) 2.33 1.38 -0.74; F(l) -1.41 -0.16 1.03; F(l) 0.83 -1.09 0.92; F(l) 5.24 0.90 0.58"}}, "notes": ["AlCl3* is bound differently on the clean face (Al to 4 Al and 1 Ru; Cl to 1 Al (×3)), so the two faces' values are of unlike states.", "The clean face's top is no saddle.", "The two faces' tops are bound in unlike ways, so their difference includes a change of path."], "doubts": ["The barrier to getting through the layer from the gas has no estimate here, and may be what limits this step.", "Some of these results are doubtful; see the notes after them."], "notes_on_the_results": {"doubts": ["AlCl3*, with the layer, moves an atom of the slab by about 0.95 Å, so it doesn't simply lie on the face as that was cut.", "On a rigid slab the saddle has no imaginary mode, so its lowest one is left out of the rates.", "The top, with the layer, moves an atom of the slab by about 0.77 Å, so it doesn't simply lie on the face as that was cut."]}, "run_times": ["a search for a fragment's layers with the learned potential PET-MAD (109 atoms): 2,915 s on 16 vCPUs (AMD EPYC).", "anneals by molecular dynamics, and relaxations with a learned potential, and not DFT (98 atoms): 119 s on one shared H100.", "relaxations with a learned potential, and not DFT (98 atoms): 1 s on one shared H100.", "rev-vdW-DF2 relaxation of a slab in our DFT code, 5 runs (98 atoms): 75 to 86 s each on 16 vCPUs (AMD EPYC).", "rev-vdW-DF2 single point on a slab in our DFT code, with a search for lower electronic states, 4 runs (98 to 102 atoms): 65 to 599 s each on 16 vCPUs (AMD EPYC, Intel Xeon).", "a search for a fragment's poses with the learned potential PET-MAD (88 atoms): 437 s on 16 vCPUs (AMD EPYC).", "a search for a step's saddles with the learned potential PET-MAD, 2 runs (88 to 102 atoms): 785 to 1,348 s each on 16 vCPUs (AMD EPYC).", "a search for a fragment's poses among spectators with the learned potential PET-MAD (102 atoms): 1,606 s on 16 vCPUs (AMD EPYC).", "rev-vdW-DF2 search for a saddle and its ends in our DFT code, with the learned potential PET-MAD choosing the steps (102 atoms): 355 s on 16 vCPUs (Intel Xeon).", "r²SCAN+rVV10 single point on a slab in our DFT code, with a search for lower electronic states, 2 runs (98 to 102 atoms): 108 to 256 s each on 16 vCPUs (AMD EPYC).", "optB88-vdW single point on a slab in our DFT code, with a search for lower electronic states, 2 runs (98 to 102 atoms): 55 to 154 s each on 16 vCPUs (AMD EPYC, Intel Xeon).", "RPBE single point on a slab in our DFT code, with a search for lower electronic states, 2 runs (98 to 102 atoms): 24 to 34 s each on 16 vCPUs (AMD EPYC).", "rev-vdW-DF2 force constants of an adsorbate by finite differences in our DFT code (102 atoms): 484 s on 16 vCPUs (Intel Xeon)."]}